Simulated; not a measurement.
{"film": "amorphous In₂O₃", "defect": "an oxygen vacancy", "method": "Plane-wave PAW DFT in VASP 6.6.1, with the potentials In_d, Ga_d_GW, Zn, O and H, at 450 eV, in a periodic amorphous cell of about 72 metal atoms, made self-consistent at the one k-point (¼, ¼, ¼). Each run begins with a rough one in PBEsol, which in a charged cell gives a BRMIX warning, as it starts from neutral atoms. Every run is a single point at a structure that r²SCAN relaxed in our DFT code, in a cell that a learned potential had quenched. A defect's structure is a minimum from a search about one site. It needn't be the lowest there, nor its charge the stable one. The cell has one defect for about 100 O, and a uniform background cancels any charge. Its O are matched to the perfect film's by the least movement, which also names any vacant site, and a distance from the defect is from the nearest of that site and its H. r²SCAN and LAK are meta-GGAs, and HSE06 is a screened hybrid. A hyperfine coupling, as ESR or ENDOR sees it, is between the cell's one unpaired electron and a nucleus, with the atoms at rest, scalar relativity and no spin–orbit coupling. It has an isotropic (Fermi contact) part and a dipolar one, and its principal values include both. The core's polarisation is included for O, and left out for the metals. The nuclear g-factors are 5.586 for ¹H, −0.758 for ¹⁷O, 1.231 for ¹¹⁵In, 1.344 for ⁶⁹Ga and 0.350 for ⁶⁷Zn, from PySCF's table. An atom's spin is that within its own sphere, so the atoms' spins add up to less than one, and H's small sphere holds only about 37% of a neutral H atom's. The spread is the share of the atoms over which the spin lies, by the participation ratio of their spins' sizes. The pattern's standard deviation is that in field of all the ESR lines together, resolved splittings included, from the couplings of all the cell's In, Ga and H, taken as those isotopes, over all directions, at a g of 2 and in a much greater field. It isn't one line's width, and where one nucleus gives most of it, ESR may see separate lines. In, Ga and Zn count as bonded to O within 2.65, 2.35 and 2.5 Å, and to H within 2.45, 2.2 and 2.25, and H to O within 1.3.", "film's_making": "The film is modelled by 7 cubic, periodic and stoichiometric cells of 180 atoms, with no surface and no hydrogen of their own. A learned potential cooled each from a melt, at 30 K/ps from 1,900 to 700 K, at no pressure. Most compositions were cooled more slowly, but those like this one then tend to crystallise. 5 more of this film's cells were dropped for beginning to crystallise. r²SCAN relaxed the cells to zero pressure, though a cube keeps a shear stress of about 1 GPa, and aged them: it put a vacancy (neutral, and +2) or a proton at each O, or a hydride beside each metal atom, relaxed, undid that and relaxed again, and kept any form that was over 0.04 eV lower with no O–O or metal–metal bond. A wider search can still find lower ones. A sputtered or ALD film isn't made so, and its structure may differ.", "known_errors": "Such a form is almost never the stable one, and many sites have none. Of about 2,100, 99% lay over the mean of the two neighbouring charges in HSE06, and a neutral H atom by 1.7 to 3.2 eV. In eight small radicals in r²SCAN, each element's largest principal values were on average within 3% of those of PySCF with all electrons. In another, whose spin lies in a p orbital of O, r²SCAN's isotropic part there was 50% too large, and HSE06's 4%. At a Zn with spin in its d shell, the core's term that is left out can exceed the isotropic coupling. In six defects' cells in r²SCAN, four k-points moved the largest isotropic coupling by at most 3%, though in three the gap closed, so a larger cell, which wasn't tried, might not hold the electron so. LAK's and HSE06's values are at r²SCAN's structure, and would differ at their own. No second code has repeated a film.", "lab_check": "Against the largest principal values at ten nuclei, of interstitial Zn in ZnSe, H in CaF₂, muonium in MgO and the radicals ZnH, GaO and InO, HSE06's median miss was 5%, with eight within 30%, which passes our bars of 15% and three quarters. r²SCAN's was 5%, and LAK's 6%. But the only Ga and In among them, in GaO and InO, were 46 and 68% too small in HSE06, 30 and 44% in r²SCAN, and 10 and 12% in LAK. We found no measured coupling of a vacancy, or in a film.", "series": "Hyperfine couplings: oxygen vacancies in amorphous In₂O₃", "cell": {"name": "cell 1, site 115", "atoms_with_no_defect": "In72 O108", "side_Å": 13.46, "film's_density_g/cm³": 6.77}, "charge": "+1", "metals_about_the_vacant_site_in_the_perfect_film": "In3", "atoms_within_4_Å_of_the_defect_or_described_below,_by_their_numbers_in_this_cell,_xyz_in_Å": "the vacant site: 0.00 0.00 0.00; In 6: 1.30 1.27 0.73; In 50: 0.61 -1.87 0.79; O 157: 0.54 2.04 -1.14; In 37: -0.65 0.79 -2.29; O 147: 0.09 0.68 3.11; O 91: -0.74 -3.11 -0.18; O 106: -1.29 -1.06 -2.83; O 78: 0.16 3.01 1.35; O 173: 2.19 -1.12 2.23; O 129: 2.42 -2.33 -0.21; O 146: -0.58 -2.23 2.49; O 138: 3.29 0.88 0.02; In 38: -1.44 1.87 2.48; O 126: -2.30 1.89 -1.76; O 166: -2.64 2.44 0.84; In 67: -1.10 3.51 -0.43; In 24: -0.70 0.26 5.17; In 30: 1.07 -2.58 3.70", "about_this_form": ["The perfect film here is a lower form of the cell, to which the search for this defect led."], "electrons": "one more than O²⁻, OH⁻, H⁻ and H₂ need", "spin's_spread": {"r²SCAN": 0.055, "LAK": 0.054, "HSE06": 0.047}, "atom_with_the_most_spin_in_its_sphere": {"r²SCAN": "In 6", "LAK": "In 6", "HSE06": "In 6"}, "nuclei,_which_are_any_H_and_the_atoms_with_the_most_spin_or_contact_density": [{"nucleus": "¹¹⁵In of atom 6", "neighbours": "O at 2.16, 2.16, 2.17 and 2.17 Å; nearest metal In at 3.14 Å", "from_the_defect_Å": 1.96, "in_the_perfect_film": "O at 2.07, 2.12, 2.15, 2.16 and 2.18 Å; nearest metal In at 3.19 Å", "moved_from_there_Å": 0.27, "spin_in_s,_p_and_d": {"r²SCAN": "0.064 0.061 0.006", "LAK": "0.067 0.068 0.004", "HSE06": "0.075 0.062 0.007"}, "isotropic_coupling_MHz": {"r²SCAN": 1919, "LAK": 1889, "HSE06": 2079}, "principal_values_MHz": {"r²SCAN": [1853, 1855, 2051], "LAK": [1817, 1819, 2030], "HSE06": [2007, 2009, 2220]}}, {"nucleus": "¹¹⁵In of atom 50", "neighbours": "O at 2.07, 2.11, 2.12 and 2.27 Å; nearest metal In at 3.04 Å", "from_the_defect_Å": 2.11, "in_the_perfect_film": "O at 2.07, 2.07, 2.12, 2.17 and 2.29 Å; nearest metal In at 3.07 Å", "moved_from_there_Å": 0.1, "spin_in_s,_p_and_d": {"r²SCAN": "0.038 0.052 0.011", "LAK": "0.037 0.057 0.010", "HSE06": "0.043 0.052 0.011"}, "isotropic_coupling_MHz": {"r²SCAN": 1096, "LAK": 1040, "HSE06": 1170}, "principal_values_MHz": {"r²SCAN": [1035, 1037, 1216], "LAK": [974, 976, 1169], "HSE06": [1105, 1108, 1297]}}, {"nucleus": "¹⁷O of atom 173", "neighbours_(and_how_many_O_each_metal_has)": "In at 2.08 Å (5 O), In at 2.21 Å (6 O), In at 2.27 Å (4 O), In at 2.35 Å (6 O)", "from_the_defect_Å": 3.32, "in_the_perfect_film": "In at 2.08 Å (5 O), In at 2.20 Å (6 O), In at 2.29 Å (5 O), In at 2.33 Å (6 O)", "moved_from_there_Å": 0.08, "spin_in_s,_p_and_d": {"r²SCAN": "0.004 0.065 0.000", "LAK": "0.004 0.064 0.000", "HSE06": "0.005 0.065 0.000"}, "isotropic_coupling_MHz": {"r²SCAN": -35.8, "LAK": -38.1, "HSE06": -37.2}, "principal_values_MHz": {"r²SCAN": [-23.1, -23.2, -61.0], "LAK": [-26.2, -26.6, -61.5], "HSE06": [-24.1, -24.3, -63.2]}}, {"nucleus": "¹⁷O of atom 157", "neighbours_(and_how_many_O_each_metal_has)": "In at 2.08 Å (4 O), In at 2.16 Å (4 O), In at 2.31 Å (7 O), In at 2.34 Å (5 O)", "from_the_defect_Å": 2.4, "in_the_perfect_film": "In at 2.16 Å (5 O), In at 2.16 Å (5 O), In at 2.17 Å (5 O), In at 2.24 Å (7 O)", "moved_from_there_Å": 0.32, "spin_in_s,_p_and_d": {"r²SCAN": "0.005 0.060 0.000", "LAK": "0.005 0.066 0.000", "HSE06": "0.005 0.058 0.000"}, "isotropic_coupling_MHz": {"r²SCAN": -43.4, "LAK": -45.6, "HSE06": -43.9}, "principal_values_MHz": {"r²SCAN": [-31.7, -31.9, -66.7], "LAK": [-33.8, -34.1, -68.8], "HSE06": [-32.0, -32.4, -67.3]}}, {"nucleus": "¹¹⁵In of atom 24", "neighbours": "O at 2.07, 2.14, 2.24, 2.24, 2.26 and 2.33 Å; nearest metal In at 3.20 Å", "from_the_defect_Å": 5.22, "in_the_perfect_film": "O at 2.06, 2.13, 2.15, 2.27, 2.29 and 2.40 Å; nearest metal In at 3.24 Å", "moved_from_there_Å": 0.06, "spin_in_s,_p_and_d": {"r²SCAN": "0.002 0.001 0.001", "LAK": "0.002 0.001 0.001", "HSE06": "0.002 0.001 0.001"}, "isotropic_coupling_MHz": {"r²SCAN": 56.6, "LAK": 48.0, "HSE06": 53.1}, "principal_values_MHz": {"r²SCAN": [54.9, 55.1, 59.9], "LAK": [46.1, 46.3, 51.6], "HSE06": [51.4, 51.5, 56.3]}}, {"nucleus": "¹¹⁵In of atom 30", "neighbours": "O at 2.08, 2.12, 2.14, 2.20, 2.30 and 2.35 Å; nearest metal In at 3.04 Å", "from_the_defect_Å": 4.64, "in_the_perfect_film": "O at 2.07, 2.14, 2.15, 2.21, 2.28 and 2.33 Å; nearest metal In at 3.07 Å", "moved_from_there_Å": 0.03, "spin_in_s,_p_and_d": {"r²SCAN": "0.001 0.000 0.000", "LAK": "0.001 -0.001 0.000", "HSE06": "0.001 0.000 0.000"}, "isotropic_coupling_MHz": {"r²SCAN": 32.0, "LAK": 22.0, "HSE06": 29.8}, "principal_values_MHz": {"r²SCAN": [31.5, 31.7, 32.7], "LAK": [21.6, 21.8, 22.5], "HSE06": [29.3, 29.6, 30.6]}}], "ESR_pattern's_standard_deviation_mT": {"whole": {"r²SCAN": 227.4, "LAK": 221.8, "HSE06": 245.4}, "without_the_nucleus_that_adds_most": {"r²SCAN": 113.3, "LAK": 107.5, "HSE06": 120.8}}, "run_times": ["r²SCAN single point with spin, and hyperfine couplings, in VASP (179 atoms): 1,084 s on 16 vCPUs (Intel Xeon).", "LAK single point with spin, and hyperfine couplings, in VASP (179 atoms): 3,403 s on 16 vCPUs (Intel Xeon).", "HSE06 single point with spin, and hyperfine couplings, in VASP (179 atoms): 3,180 s on 32 vCPUs (AMD EPYC)."]}